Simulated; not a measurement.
{"material": "amorphous Co₇₅B₂₀Ta₅", "nominal_atomic_percent": {"B": 20.0, "Co": 75.0, "Ta": 5.0}, "how_its_cells_were_made": "The learned potential PET-OMat-S 1.0 cooled 4 melts of about 100 atoms (starting temperature 2400 to 2600 K) at 66 to 73 K/ps, with its pressure corrected to DFT's, to 45% of their starting temperature, and then to 300 K in a few ps. VASP, in r²SCAN at one k-point, with collinear spin from a ferromagnetic start, then relaxed each glass's atoms and volume at 0 K. So fast a quench leaves more disorder than a real glass has, and the composition may really crystallise or unmix.", "cell": "Number 4 of 4. One cell's values scatter about the glass's.", "atoms_in_the_cell": {"B": 20, "Co": 75, "Ta": 5}, "structure": {"method": "A learned potential's quench, relaxed in r²SCAN by VASP.", "cubic_cell_side_angstrom": 10.01, "positions_angstrom": {"B": [[4.73, 6.23, 3.31], [0.46, 6.29, 3.15], [9.56, 5.06, 1.84], [3.36, 5.04, 3.0], [3.44, 9.1, 0.91], [4.28, 7.93, 3.79], [8.25, 1.14, 4.89], [5.85, 8.8, 6.32], [4.38, 1.41, 5.74], [6.53, 7.85, 8.74], [4.59, 2.95, 0.99], [8.71, 8.98, 6.86], [9.95, 4.17, 5.69], [1.07, 1.6, 6.52], [9.97, 0.3, 2.47], [8.37, 4.39, 8.53], [7.63, 1.45, 8.18], [3.7, 3.58, 3.92], [3.01, 8.53, 7.73], [6.83, 3.05, 3.45]], "Co": [[9.29, 4.79, 3.91], [3.86, 5.24, 0.92], [8.45, 6.73, 2.38], [2.91, 1.6, 7.46], [3.36, 8.13, 5.71], [8.13, 5.48, 0.25], [1.02, 8.16, 9.07], [9.91, 0.05, 4.51], [1.95, 5.53, 9.52], [4.93, 9.63, 4.7], [5.2, 4.03, 2.66], [0.06, 6.68, 0.64], [9.23, 8.89, 0.87], [6.26, 5.92, 1.76], [2.79, 10.01, 9.11], [0.05, 3.85, 0.0], [4.2, 1.61, 3.42], [1.57, 2.08, 0.66], [4.51, 3.31, 7.18], [8.53, 7.67, 8.92], [2.26, 6.66, 7.38], [8.05, 9.48, 2.81], [5.1, 9.14, 9.59], [6.32, 2.02, 1.59], [0.37, 3.2, 2.37], [1.67, 1.32, 3.1], [6.95, 8.09, 0.87], [2.5, 0.39, 5.17], [3.74, 1.07, 1.08], [5.39, 3.16, 5.01], [9.94, 5.66, 8.31], [6.97, 9.58, 7.86], [6.49, 1.18, 3.94], [4.45, 7.57, 1.75], [0.83, 1.69, 8.6], [1.23, 8.23, 5.05], [4.87, 7.38, 7.52], [0.26, 2.41, 4.91], [7.92, 3.11, 5.28], [2.1, 7.48, 1.31], [1.23, 9.62, 7.07], [2.92, 3.23, 2.08], [0.5, 8.34, 2.82], [4.41, 9.87, 7.16], [0.93, 5.92, 5.54], [1.58, 5.21, 1.84], [3.22, 3.21, 9.44], [9.96, 7.53, 7.0], [5.95, 5.21, 6.47], [7.43, 9.38, 5.28], [9.32, 1.43, 0.85], [8.98, 0.95, 6.7], [8.63, 1.85, 3.08], [1.7, 4.29, 4.1], [6.42, 7.9, 3.22], [3.33, 7.53, 9.45], [7.84, 2.78, 9.65], [2.52, 6.8, 3.55], [6.92, 5.79, 8.38], [1.42, 9.83, 1.04], [7.33, 7.4, 6.76], [8.49, 5.3, 6.42], [7.84, 3.94, 1.95], [9.34, 9.95, 8.82], [7.27, 0.33, 0.19], [9.44, 3.19, 7.41], [2.98, 9.28, 3.0], [5.87, 4.11, 9.98], [2.83, 2.66, 5.36], [4.08, 5.24, 8.38], [6.32, 1.32, 6.39], [6.92, 3.35, 7.46], [5.53, 7.19, 5.17], [5.47, 9.79, 2.12], [5.41, 6.59, 9.8]], "Ta": [[3.72, 5.43, 5.46], [5.31, 1.62, 9.0], [8.87, 7.45, 4.72], [1.79, 3.99, 7.26], [6.87, 5.32, 4.19]]}}, "density": {"method": "The volume that VASP's r²SCAN gave after the learned potential's quench.", "known_error": "Against 31 measured amorphous metals it was 3% high on average, and its root-mean-square error in a change was 9%.", "g_per_cm3": 9.17}}